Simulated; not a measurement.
{"formula": "Ba2InSi", "space_group": "Amm2", "property": "Bader charges", "method": {"name": "r²SCAN, with Bader's analysis of the density", "program": "our DFT code", "known_error": "In our tests on over 100 crystals, our DFT code's and VASP's mean charges of an element differed by 0.01 e in the median, and by about 0.3 e at most, in perchlorates, where our DFT code's match a calculation with all the electrons."}, "notes": ["A Bader charge is not an oxidation state: in a salt it's usually smaller, and in an alloy it also counts how the atoms share the space.", "Our own script averages the atoms' charges, and gives any maximum of the density on a bond between two like atoms of a non-metal or metalloid to those atoms.", "Electrons between the atoms, as in an electride, count as an atom's unless the density has a maximum there."], "caution": "The crystal's structure or ground state is in some doubt; see the notes after the results.", "structure": {"cell": {"a": 4.524, "b": 5.124, "c": 12.709}, "sites": [["Ba", "2a", 0, 0, 0], ["Ba", "2b", 0.5, 0, 0.2793], ["In", "2a", 0, 0, 0.6983], ["Si", "2b", 0.5, 0, 0.5714]], "relaxed_in": "r²SCAN", "starting_structure": "a calculated one from the Alexandria database"}, "values": {"mean_charges_e": {"Ba": 1.16, "In": -0.86, "Si": -1.45}, "mean_basin_volumes_Å3": {"Ba": 33.0, "In": 40.5, "Si": 40.7}}, "ground_state": {"method": "r²SCAN", "program": "our DFT code", "energy_above_hull_meV_per_atom": 43, "magnetic_order": "ferromagnetic", "kind_of_order_is_decided_in_this_method": false}, "notes_on_the_results": {"notes": ["The remaining notes are on the crystal's structure and ground state.", "The magnetic order is undecided, since no order with opposed spins was tried. DFT often gives a metal weak moments that the real one lacks, so this one's may not be real."]}, "run_times": {"this_property": ["Our DFT code, r²SCAN single point with Bader charges (4 atoms, 1,440 k-points, spin-polarised): 30 s on 16 vCPUs (AMD EPYC)."]}}